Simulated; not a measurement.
{"formula": "BaFe(CO3)2", "space_group": "P-1", "property": "relaxed structure and formation energy", "method": {"name": "r²SCAN+U (U = 2.5 eV on Fe)", "program": "dft", "known_error": "On oxides and halides with a U in our tests, it missed measured formation enthalpies by 0.03 eV per atom and volumes by 1% on average. Its competing phases and elements may have used one too. Put on one zero, their energies agreed within 0.13 meV per atom in nine of ten, but about one magnetic run in fifty ended in another state."}, "notes": ["A learned potential took the relaxation's first steps, and DFT finished it. No distortion of lower symmetry was looked for, except any that an order of spins or orbitals brings, so the crystal may be unstable against one.", "The hull is built from a list of measured and predicted phases of these elements, in the same method. Most of those were relaxed by a learned potential and then loosely by DFT, which in a few left the potential's cell as it was.", "The energies of the metals with a U, and of O₂, F₂ and Cl₂, each have a shift that is fitted to measured formation enthalpies.", "A label such as O1 counts that element's sites, in the structure's order.", "The crystal's structure is within 0.1 Å of space group R-3.", "The formation energy is relative to bcc Ba, Fe's fitted energy, graphite and O₂'s fitted energy.", "Our list of phases has no other structure of this formula, so none was compared.", "Its gap is called direct or indirect in the zone of the magnetic cell, which is twice as large as the crystal's primitive cell and folds its bands.", "In our tests on oxides, the gap in r²SCAN with a U missed measured ones by 0.5 eV on average, and was about as often too wide as too narrow.", "r²SCAN+U can choose the wrong magnetic order, or give one to a crystal that really has none.", "With a U, an order of the d orbitals can distort a crystal far more than it really does."], "caution": "Some of these results are doubtful; see the notes after them.", "values": {"formation_energy_eV_per_atom": -2.055, "energy_above_hull_meV_per_atom": 20, "band_gap_eV": 3.24, "gap_is_direct": false, "least_direct_gap_eV": 3.28, "density_g_per_cm3": 4.12, "volume_Å3_per_atom": 12.62, "magnetic_order": "antiferromagnetic", "kind_of_order_is_decided_in_this_method": true, "net_moment_μB_per_formula_unit": 0.0, "dimensions_of_bonding": 3, "is_polar": false, "nearest_neighbours_Å": {"C–O": 1.28, "Fe–O": 2.07, "Ba–O": 2.78}, "neighbours": {"Ba": "12 O (6 at 2.78 to 2.79 and 6 at 3.14 to 3.20 Å)", "Fe": "6 O (2 at 2.07, 2 at 2.13 and 2 at 2.15 Å) [FeO₆ octahedron, angles 86 to 94°]", "C": "3 O (2 at 1.28 and 1 at 1.29 Å)", "O1": "1 C at 1.28 Å, 1 Fe at 2.13 Å (C–O–Fe 137°) and 2 Ba at 2.78 and 3.19 Å", "O2": "1 C at 1.28 Å, 1 Fe at 2.15 Å (C–O–Fe 138°) and 2 Ba at 2.79 and 3.14 Å", "O3": "1 C at 1.29 Å, 1 Fe at 2.07 Å (C–O–Fe 138°) and 2 Ba at 2.79 and 3.20 Å"}, "shortest_distances_of_other_pairs_Å": {"Ba–C": 3.32}, "lowest_mixture_of_other_formulas": [{"formula": "BaCO3", "space_group": "Pnma", "share_of_atoms": 0.5, "formation_energy_eV_per_atom": -2.539, "structure_is_from": "the Materials Project"}, {"formula": "FeCO3", "space_group": "C2/c", "share_of_atoms": 0.5, "formation_energy_eV_per_atom": -1.61, "structure_is_from": "the Materials Project"}], "energy_above_that_mixture_meV_per_atom": 20}, "structure": {"cell": {"a": 5.059, "b": 5.082, "c": 6.343, "alpha": 67.06, "beta": 66.76, "gamma": 60.27}, "sites": [["Ba", "1a", 0, 0, 0], ["Fe", "1h", 0.5, 0.5, 0.5], ["C", "2i", 0.2423, 0.244, 0.2795], ["O", "2i", 0.0418, 0.5645, 0.7279], ["O", "2i", 0.3447, 0.961, 0.2707], ["O", "2i", 0.4347, 0.3444, 0.2753]], "relaxed_in": "r²SCAN+U (U = 2.5 eV on Fe)", "before_relaxation": {"source": "a calculated one from the Open Quantum Materials Database", "space_group": "R-3m", "cell": {"a": 5.091, "c": 16.665}, "sites": [["Ba", "3a", 0, 0, 0], ["Fe", "3b", 0, 0, 0.5], ["C", "6c", 0, 0, 0.2416], ["O", "18h", 0.1465, 0.8535, 0.2445]]}}, "notes_on_the_results": {"notes": ["The crystal's relaxation began in space group R-3m with 10 atoms in the primitive cell, and didn't keep that symmetry.", "Through its 12 O, Ba shares edges with 6 Ba, 6 Fe and 6 C. Through its 6 O, Fe shares edges with 6 Ba, and corners with 6 C. Through its 3 O, C shares edges with 3 Ba, and corners with 3 Fe.", "Occupations of the d shells' natural orbitals, out of 1 for each spin, with U = 2.5 eV on Fe: Fe, majority 1.00 × 3, 0.99 × 2 and minority 0.99, 0.10, 0.07, 0.04, 0.03.", "The electrons with a U may settle in several states, and this is the lowest that a search found in this cell. The orbitals with a U have less symmetry than the starting structure, and the atoms were free to follow."]}, "run_times": {"relaxation_and_ground_state": ["The learned potential PET-OMat, first guess at the structure, which DFT may not use (10 atoms): 7 s on 4 vCPUs (AMD EPYC).", "r²SCAN+U single point, 31 runs: from 9 s (10 atoms, 108 k-points, spin-polarised) to 29 s (10 atoms, 100 k-points, spin-polarised) on 4 vCPUs (AMD EPYC), summing to 7.8 min.", "r²SCAN+U single point, 3 runs (20 atoms, spin-polarised): from 6 s (30 k-points, light settings) to 37 s (150 k-points) on 16 vCPUs (AMD EPYC), summing to 74 s.", "r²SCAN+U search for the lowest filling of the orbitals, 4 runs (spin-polarised, light settings): from 19 s to 68 s (both of those: 10 atoms, 3×3×3 k-mesh) on 4 vCPUs (AMD EPYC), summing to 3.1 min.", "r²SCAN+U relaxation (10 atoms, 108 k-points, spin-polarised, 7 steps): 35 s on 4 vCPUs (AMD EPYC).", "r²SCAN+U relaxation, 7 runs (spin-polarised): from 15 s (10 atoms, 72 k-points, 6 steps) to 2.3 min (20 atoms, 150 k-points, 15 steps) on 16 vCPUs (AMD EPYC), summing to 4.7 min.", "r²SCAN+U single point with band energies, 2 runs (20 atoms, 150 k-points, spin-polarised): 27 s (bands at 67 k-points) and 35 s (bands at 145 k-points) on 16 vCPUs (AMD EPYC).", "Together these used 2.6 vCPU-hours."]}}